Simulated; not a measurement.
{"formula": "La2AuZn5", "space_group": "Cmcm", "property": "electric field gradients and quadrupole couplings", "method": {"name": "r²SCAN", "program": "dft", "known_error": "These runs use's own PAW data, which differ from the ground state's."}, "notes": ["The gradients are for atoms at rest. Vzz is the tensor's principal value of largest size. A coupling is the size of eQVzz/h, for the isotope's tabulated quadrupole moment Q (Stone, IAEA, INDC(NDS)-0833, 2021). A site's number counts its element's sites in the structure's order.", "Spin–orbit coupling is left out, which can move the gradients at and beside Au. In our tests it moved some heavy elements' by next to nothing, and Bi's in Bi₂Se₃ by over half."], "caution": "Some of these results are doubtful; see the notes after them.", "structure": {"cell": {"a": 4.384, "b": 16.662, "c": 9.088}, "sites": [["La", "4a", 0, 0, 0], ["La", "4c", 0, 0.2005, 0.25], ["Au", "4c", 0, 0.5547, 0.25], ["Zn", "4c", 0, 0.3977, 0.25], ["Zn", "8f", 0, 0.1841, 0.611], ["Zn", "8f", 0, 0.3447, 0.5157]], "relaxed_in": "r²SCAN", "starting_structure": "a calculated one from the Alexandria database"}, "values": {"sites": {"La1": {"Vzz_1e21_V_per_m2": 7.27, "asymmetry": 0.5, "isotope": "139La", "quadrupole_coupling_size_MHz": 36.2, "highest_NQR_line_MHz": 7.57}, "La2": {"Vzz_1e21_V_per_m2": -8.37, "asymmetry": 0.13, "isotope": "139La", "quadrupole_coupling_size_MHz": 41.7, "highest_NQR_line_MHz": 8.92}, "Au": {"Vzz_1e21_V_per_m2": 36.4, "asymmetry": 0.42, "Vzz_axis": "along a", "isotope": "197Au", "quadrupole_coupling_size_MHz": 481, "highest_NQR_line_MHz": 247}, "Zn1": {"Vzz_1e21_V_per_m2": 3.8, "asymmetry": 0.85, "isotope": "67Zn", "quadrupole_coupling_size_MHz": 11.2, "highest_NQR_line_MHz": 3.03}, "Zn2": {"Vzz_1e21_V_per_m2": 4.3, "asymmetry": 0.51, "isotope": "67Zn", "quadrupole_coupling_size_MHz": 12.7, "highest_NQR_line_MHz": 3.64}, "Zn3": {"Vzz_1e21_V_per_m2": 3.81, "asymmetry": 0.22, "isotope": "67Zn", "quadrupole_coupling_size_MHz": 11.2, "highest_NQR_line_MHz": 3.34}}}, "ground_state": {"method": "r²SCAN", "program": "dft", "energy_above_hull_meV_per_atom": 15, "magnetic_order": "none"}, "notes_on_the_results": {"notes": ["By Löwdin's projections in the DFT code, Au's d orbitals hold 9.64 electrons, and dxy + dx²−y² − (dxz + dyz)/2 − dz² is +0.01, with z along the axis of Vzz. These counts move charge from anions to cations, so they compare only between sites with like neighbours, and to about 0.03 electron. A positive imbalance makes Vzz more positive, but uneven p orbitals, which aren't counted, often outweigh it.", "The gradient at Au is less sure than the known error says. Those of linear gold(I) were 11 to 38% too small, and those of square-planar gold(III) up to 1.9 mm/s off, most of all where the measured one is near zero.", "At La1, La2, Zn1, Zn2 and Zn3, a coarser mesh of k-points may change the gradient by up to a quarter, or by 0.04 × 10²¹ V/m² where it is small.", "Where the asymmetry is near 1, Vzz's sign and axis say little."]}, "run_times": {"this_property": ["r²SCAN single point with electric field gradients (16 atoms, 600 k-points): 2.6 min on 4 vCPUs (Intel Xeon).", "r²SCAN single point with electric field gradients on a coarser k-mesh as a check (16 atoms, 270 k-points): 86 s on 4 vCPUs (Intel Xeon).", "r²SCAN single point (16 atoms, 270 k-points): 27 s on 16 vCPUs (AMD EPYC).", "Together these used 23 vCPU-minutes."]}}